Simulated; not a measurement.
{"formula": "C10H10MnN8O6", "space_group": "P-1", "property": "refractive index and optical absorption", "method": {"name": "r²SCAN+rVV10 by independent particles, moved to HSE06's gap, without excitons, local fields, phonons or spin–orbit coupling", "program": "dft", "known_error": "We have no test on magnets, and in our tests on 54 other crystals with direct gaps over 1.2 eV, it missed the refractive index measured below the gap by 3% on average."}, "notes": ["In a magnet one shift for all transitions is crude, and those within an ion's own shell, which colour many such crystals, are missing.", "The onsets share the error of HSE06's gap. We have no test on such salts of divalent manganese, and in our tests on ten ionic halides without moments, to which it gave 4 to 6 eV, HSE06 was 1.1 to 2.6 eV narrower than the measured band gap.", "Coordinates of k are in the reciprocal axes of the conventional cell.", "The remaining notes are on the crystal's structure and ground state.", "Without a U, the gap in r²SCAN+rVV10 of a compound with moments on an open d shell can be several times too narrow.", "r²SCAN+rVV10 can choose the wrong magnetic order, or give one to a crystal that really has none."], "caution": "The crystal's structure or ground state is in some doubt; see the notes after the results.", "values": {"refractive_index_at_long_wavelengths": 1.72, "electronic_permittivity": 2.95, "refractive_index_at_589_nm": 1.75, "refractive_index_at_589_nm_by_polarisation": {"at 49° from a": 1.45, "at 46° from c": 1.81, "at 27° from b": 1.94}, "birefringence_at_long_wavelengths": 0.456, "birefringence_at_589_nm": 0.494, "abbe_number": 34, "onset_of_direct_absorption_at_1_per_μm_eV": 5.47, "onset_above_band_gap_eV": 1.21, "onset_of_direct_absorption_at_10_per_μm_eV": 5.61, "direct_absorption_at_589_nm_per_μm": 0, "efficiency_of_an_ideal_solar_cell_0.5_μm_thick_by_direct_absorption_percent": 0.0}, "structure": {"cell": {"a": 4.802, "b": 8.267, "c": 9.191, "alpha": 73.92, "beta": 91.15, "gamma": 76.42}, "sites": [["Mn", "1a", 0, 0, 0], ["C", "2i", 0.1219, 0.2728, 0.1259], ["C", "2i", 0.1276, 0.4472, 0.3028], ["C", "2i", 0.1326, 0.771, 0.6436], ["C", "2i", 0.2074, 0.4034, 0.1685], ["C", "2i", 0.3068, 0.9728, 0.6674], ["O", "2i", 0.1751, 0.2189, 0.011], ["O", "2i", 0.2039, 0.5639, 0.3453], ["O", "2i", 0.365, 0.819, 0.1468], ["N", "2i", 0.0452, 0.6435, 0.6062], ["N", "2i", 0.0512, 0.8085, 0.773], ["N", "2i", 0.1642, 0.9398, 0.7898], ["N", "2i", 0.2947, 0.873, 0.5738], ["H", "2i", 0.1082, 0.612, 0.5075], ["H", "2i", 0.3223, 0.717, 0.2203], ["H", "2i", 0.3393, 0.4758, 0.097], ["H", "2i", 0.4265, 0.0712, 0.6457], ["H", "2i", 0.4641, 0.2196, 0.9032]], "relaxed_in": "r²SCAN+rVV10", "starting_structure": "a measured one from the Crystallography Open Database"}, "ground_state": {"method": "r²SCAN+rVV10", "program": "dft", "energy_above_hull_meV_per_atom": 162, "magnetic_order": "ferromagnetic", "kind_of_order_is_decided_in_this_method": false}, "notes_on_the_results": {"notes": ["Every transition is moved up by 1.74 eV, which makes the least direct gap 4.35 eV, as in HSE06. The band gap in HSE06 is 4.26 eV, and without phonons nothing is absorbed between the two.", "The transition across r²SCAN+rVV10's least direct gap, at the zone-boundary point k = (0.5, 0.5, 0.5), is forbidden or nearly so: its Kane energy 2|p|²/m is under 0.01 eV. The first transition at that point whose mean Kane energy is 1 eV or more lies 1.12 eV higher.", "Direct absorption that is under 1 per μm, but can still matter in a thick piece, begins at the least direct gap of 4.35 eV.", "Some polarisation reaches 1 per μm at 5.45 eV, and at 6.15 eV all of them do, a spread of 0.69 eV. The first polarisation lies at 31° from b and the last at 48° from a, 87° apart.", "Up to 11 eV, the mean ε₂, smoothed by 0.1 eV, has peaks of 4.1 at 6.5 eV, 1.9 at 8.2 eV and 1.7 at 9.8 eV.", "The remaining notes are on the crystal's structure and ground state.", "Its volume ends 5% smaller than in the measured structure from which it began. The calculation leaves out thermal and zero-point expansion.", "The magnetic order is undecided, since the lowest states are too close to rank with confidence.", "The gap depends on the order: in r²SCAN+rVV10 and on the same k-points, another state, with opposed spins and no net moment, has a gap that is 0.05 eV wider."]}, "run_times": {"this_property": ["HSE06 single point with band energies (35 atoms, 24 k-points, bands at 4 k-points, spin-polarised): 44 s on 16 vCPUs (AMD EPYC).", "r²SCAN+rVV10 single point with independent-particle optics (35 atoms, 128 k-points, 162 bands, k·p interpolation between the k-points, spin-polarised): 1.9 min on 16 vCPUs (AMD EPYC).", "r²SCAN+rVV10 single point with independent-particle optics (35 atoms, 128 k-points, 1 k-point for the optics, 54 empty bands, spin-polarised): 1.8 min on 16 vCPUs (Intel Xeon).", "Together these used 70 vCPU-minutes."]}}